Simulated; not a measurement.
{"what": "Modifying a surface, as before an etch: added I, on bare Rh(111)", "coverage": "6 I atoms in the cell, which is 8.0 per nm², or 1/2 for each (1×1) cell of the unreconstructed face", "series": "The coverage changes, through 1, 3, 4, 6 and 9 in the cell.", "method": "Plane-wave PAW DFT in our DFT code, with a smooth cutoff centred on 570 eV, a shifted 4×4 mesh, a dipole correction, and Gaussian smearing of 0.2 eV, extrapolated to zero. Slabs and gases were relaxed in r²SCAN+rVV10. RPBE and rev-vdW-DF2 are single points on the r²SCAN+rVV10 structures and lattice, and of those only rev-vdW-DF2 has dispersion. The cell keeps the untreated lattice, so a modified layer can be strained. Energies have no zero-point, thermal or spin–orbit terms, and none is a barrier. Each slab's energy had a search for lower electronic states, spin-polarised ones included. Each gas is the lowest of a few shapes, in each functional's own lowest spin, which needn't be the measured ground state.", "starting_surface": "Rh₆₀, over 74.6 Å². The slab was cut from the bulk crystal, with 5 atomic layers. The lowest 2 are held at the bulk's places.", "search": "Basin hopping with short anneals, on the learned potentials PET-MAD-XS and PET-MAD-S (1.6), which have no spin, tried 10,544 structures, with the added atoms on the surface, in its bonds and beneath it. From the lowest, 200 more were tried on another learned potential. The lowest structures at a lower coverage (repeated at other sites) and with other added elements were also tried here, first on a learned potential. The surface's own atoms could move, but none was added or lost. A structure didn't count if a molecule had come off, if two like added atoms had bonded, if one lay among the held atoms, or if it stood over 6 Å above the starting top. DFT calculated 20 of them and relaxed 10, with PET-MAD-S choosing the optimiser's steps. The lowest in this cell needn't be the real surface's form, nor one that it can reach.", "known_errors": "This kind's check against measurements passed for structures, and missed for energies and levels. In r²SCAN+rVV10, 25 bond lengths of adatoms on metals, Si and Ge were off by a mean 1.3% (0.03 Å), and the commonest site was right in all 30 layers, though for I on Ni(100) the lowest structure was a rebuilt one, and not the measured overlayer. It overbound H, O, Cl and I on metals by a mean 12% of the bond to the free atom (0.41 eV in 14 cases, against a mark of 8%), and by 28% in the four with a halogen. On those 14, rev-vdW-DF2 erred by 12% and RPBE by 5%. They take the lowest calculated coverage, which can be below the measured one. In r²SCAN+rVV10, eight changes of a work function, ionisation energy or electron affinity were off by a mean 38% (0.51 eV, against a mark of 25%), and 11 of 12 measured signs were right. The largest error was 87% (2.6 eV), for O on diamond, where the search found a rebuilt layer that the real surface needn't have. Against nine measured enthalpies of reactions among main-group gases, the bare electronic energies were off by a mean 2% (0.16 eV) in r²SCAN+rVV10, 8% in RPBE, 5% in rev-vdW-DF2 and 2% in HSE06. Against four of tungsten's fluorides, which also lack spin–orbit coupling, r²SCAN+rVV10 overbound by a mean 7% (0.9 eV). Removal energies haven't been checked against measurements, and aren't etch rates. They can jump by several eV between coverages, with how well the hole heals. Of about 1,600 whose remaining atoms another calculation also reached, a fifth were over 10% lower with the rest in its lowest known form. RPBE's removal energies can be far below the others'. In one test each on Si, TiN and HfO₂, relaxing the slabs in RPBE at its own volume raised them by 1, 5 and 19% (up to 0.65 eV), which closed under a fifth of that difference. A second search, twice as hard and from another seed, ended over 0.05 eV a cell above or below the first in 3 of 78 plain overlayers, and in 33 of 76 rebuilt layers. Those 33 differed by a median 3% of the mean reaction energy (0.04 eV), and four by over 10%. On the same structures and one k-point, VASP differed from our DFT code by a mean 0.7% in both 173 reaction energies (0.01 eV) and 100 removal energies (0.03 eV).", "doubts": ["Some of these results are doubtful; see the notes after them."], "lowest_structure_in_r²SCAN+rVV10": "The added atoms lie on the surface, and break none of its back bonds. Of the added I, 6 pairs lie only 3.06 to 3.31 Å apart, against 2.67 in I₂(g). That is beyond our limit for a bond, and they may be partly bonded or only crowded.", "reaction_energies_eV (negative is downhill)": [{"reaction": "1/2 I₂(g) → I(surface)", "mean_from_the_starting_surface": {"r²SCAN+rVV10": -1.64, "RPBE": -0.72, "rev-vdW-DF2": -1.44}, "methods_on_its_sign": "they agree", "mean_from_4_to_6_in_the_cell": {"r²SCAN+rVV10": -0.02, "RPBE": 0.75, "rev-vdW-DF2": 0.0}}, {"reaction": "I(g) → I(surface)", "mean_from_the_starting_surface": {"r²SCAN+rVV10": -2.68, "RPBE": -1.72, "rev-vdW-DF2": -2.56}, "methods_on_its_sign": "they agree"}, {"reaction": "HI(g) → I(surface) + 1/2 H₂(g)", "mean_from_the_starting_surface": {"r²SCAN+rVV10": -1.59, "RPBE": -0.69, "rev-vdW-DF2": -1.43}, "methods_on_its_sign": "they agree"}], "taking_off_an_atom": {"about": "The energy to take one atom of the surface into the gas, alone or with ligands from within 5 Å. PET-MAD-S ranked up to 12 unlike atoms that have enough within that reach, mostly with only their own and the nearest others, and DFT relaxed what the easiest of those left behind. That had no further search, so each value is an upper bound on its reaction's energy in this cell. A lone atom was taken from a modified site. Bonds and moves are net changes, since a like atom can drop into the hole. Only these products were tried.", "from_this_surface": [{"leaves_as": "RhI(g)", "its_unpaired_electrons_in_r²SCAN+rVV10": 2, "energy_eV": {"r²SCAN+rVV10": 4.94, "RPBE": 3.07, "rev-vdW-DF2": 5.11}, "methods_on_the_sign": "they agree", "bonds_cut": {"Rh–Rh": 9}, "net_bonds_gained_by_the_rest": {"Rh–I": -1}, "its_ligands": "It had 1 of its 1 ligand already.", "atoms_tried": 4, "largest_move_of_the_rest_Å": 1.42, "doubts": ["Some of these results are doubtful; see the notes after them."], "notes_on_the_results": {"doubts": ["It's magnetic in r²SCAN+rVV10 (5.2 μB over all atoms) but hardly or not at all in RPBE, so that may be r²SCAN's known excess of magnetism."]}}, {"leaves_as": "RhI₃(g)", "its_unpaired_electrons_in_r²SCAN+rVV10": 0, "energy_eV": {"r²SCAN+rVV10": 4.56, "RPBE": 1.27, "rev-vdW-DF2": 4.22}, "methods_on_the_sign": "they agree", "bonds_cut": {"Rh–Rh": 9, "Rh–I": 4}, "its_ligands": "It had 1 of its 3 ligands, and took 2 from other atoms.", "atoms_tried": 6, "largest_move_of_the_rest_Å": 1.48, "doubts": ["Some of these results are doubtful; see the notes after them."], "notes_on_the_results": {"doubts": ["It's magnetic in r²SCAN+rVV10 (5.8 μB over all atoms) but hardly or not at all in RPBE, so that may be r²SCAN's known excess of magnetism."]}}], "from_the_starting_surface": [{"leaves_as": "Rh(g)", "its_unpaired_electrons_in_r²SCAN+rVV10": 3, "energy_eV": {"r²SCAN+rVV10": 7.18, "RPBE": 6.11, "rev-vdW-DF2": 7.41}, "methods_on_the_sign": "they agree", "bonds_cut": {"Rh–Rh": 9}, "atoms_tried": 1, "largest_move_of_the_rest_Å": 0.04, "doubts": ["Some of these results are doubtful; see the notes after them."], "notes_on_the_results": {"doubts": ["It's magnetic in r²SCAN+rVV10 (10.7 μB over all atoms) but hardly or not at all in RPBE, so that may be r²SCAN's known excess of magnetism.", "In r²SCAN+rVV10 the program warned of: unconfirmed state.", "In RPBE the program warned of: unconfirmed state.", "In rev-vdW-DF2 the program warned of: unconfirmed state."]}}]}, "the_modified_layer": {"about": "All in r²SCAN+rVV10, as means over each group. For the surface's own atoms, two numbers are the values before and after the modification. Bonds are judged by distance. A back bond joins two of the starting surface's atoms, other than H and terminal groups, and counts as broken once it's 25% longer or another atom has gone into it. ICOHP (more negative for a stronger covalent bond, and not a bond energy) and the bond order ICOBI come from our DFT code's own, still provisional projection, and compare only between bonds of the same elements. Bader's charges are left out where their basins are in doubt. Löwdin's depend on the projection, and show only trends.", "added_atoms": [{"atoms": "2 I, bonded to 1 Rh", "height_over_those_Å": 2.75, "Bader_charge_e": -0.2, "Löwdin_charge_e": -0.14, "I–Rh": {"length_Å": 2.753, "ICOHP_eV": -1.77, "ICOBI": 0.34}}, {"atoms": "2 I, bonded to 3 Rh, in an hcp hollow", "height_over_those_Å": 2.16, "Bader_charge_e": 0.01, "Löwdin_charge_e": 0.16, "I–Rh": {"length_Å": 2.668, "ICOHP_eV": -1.66, "ICOBI": 0.27}}, {"atoms": "2 I, bonded to 3 Rh, in an fcc hollow", "height_over_those_Å": 2.14, "Bader_charge_e": 0.02, "Löwdin_charge_e": 0.17, "I–Rh": {"length_Å": 2.661, "ICOHP_eV": -1.71, "ICOBI": 0.28}}], "lowest_and_highest_added_atom_over_the_starting_top_Å": [2.16, 2.88], "mean_distance_to_the_nearest_like_added_atom_Å": {"I": 3.06}, "the_surface's_atoms": [{"atoms": "10 Rh, bonded to 1 I of the added atoms", "rise_Å": 0.01, "Bader_charge_e": [-0.05, 0.01], "change_of_Löwdin_charge_e": 0.03, "size_of_the_Hirshfeld_moment_μB": [0.26, 0.01], "back_bonds_an_atom": {"before": 9.0, "kept": 9.0}, "kept_back_bonds": {"to": "Rh", "length_Å": [2.668, 2.671], "ICOHP_eV": [-1.27, -1.23], "ICOBI": [0.255, 0.231]}}, {"atoms": "2 Rh, bonded to 2 I of the added atoms", "rise_Å": 0.08, "Bader_charge_e": [-0.05, -0.03], "change_of_Löwdin_charge_e": 0.01, "size_of_the_Hirshfeld_moment_μB": [0.26, 0.01], "back_bonds_an_atom": {"before": 9.0, "kept": 9.0}, "kept_back_bonds": {"to": "Rh", "length_Å": [2.668, 2.705], "ICOHP_eV": [-1.27, -1.13], "ICOBI": [0.255, 0.204]}}], "broken_back_bonds_in_the_cell": 0, "the_cell's_net_and_summed_absolute_moments_μB": {"before": [8.81, 10.3], "after": [3.65, 5.4], "note": "4.5 of that last sum lies on the held atoms at the slab's back, and not in the modified layer."}}, "levels_eV": {"work_function_before_and_after": {"r²SCAN+rVV10": [5.24, 4.42], "RPBE": [4.99, 4.16], "rev-vdW-DF2": [5.44, 4.47]}, "its_change": {"r²SCAN+rVV10": -0.82, "RPBE": -0.83, "rev-vdW-DF2": -0.98}}, "other_structures": {"others_that_r²SCAN+rVV10_relaxed_to_within_0.01_to_0.2_eV_a_cell": 3, "some_with_other_sites_or_bonds (which needn't be the next lowest)": [{"r²SCAN+rVV10_energy_above_this_one_eV_a_cell": 0.1, "added_atoms": "2 I bonded to 3 Rh; 1 I bonded to 1 Rh; 1 I bonded to 2 Rh; 1 I bonded to 4 Rh; 1 I bonded to 6 Rh. Broken bonds of the surface's own: 8. New ones: 1."}]}, "structure": {"about": "Relaxed in r²SCAN+rVV10, in Cartesian Å, and without its 36 deepest atoms.", "cell": [[9.279, 0.0, 0.0], [-4.639, 8.036, 0.0], [0.0, 0.0, 28.0]], "added": ["I 1.54 5.35 13.58", "I 6.18 5.35 13.58", "I -1.60 7.94 12.88", "I 3.03 7.94 12.88", "I 4.70 2.77 12.86", "I 0.06 2.77 12.86"], "others": ["Rh -3.09 5.36 10.82", "Rh 1.55 5.36 10.82", "Rh 8.50 1.33 10.78", "Rh 3.86 1.33 10.78", "Rh -0.76 6.67 10.70", "Rh 3.88 6.67 10.70", "Rh -0.79 4.06 10.69", "Rh 3.85 4.06 10.69", "Rh 1.54 8.02 10.68", "Rh -3.10 8.02 10.68", "Rh 6.21 2.70 10.67", "Rh 1.57 2.70 10.67", "Rh -1.55 5.35 8.57", "Rh 3.09 5.35 8.57", "Rh 5.42 6.69 8.56", "Rh 0.78 6.69 8.56", "Rh 7.73 2.67 8.55", "Rh 3.09 2.67 8.55", "Rh 0.77 4.03 8.54", "Rh 5.41 4.03 8.54", "Rh 3.10 0.01 8.54", "Rh 7.74 0.01 8.54", "Rh 5.40 1.33 8.54", "Rh 0.76 1.33 8.54"]}, "notes_on_the_results": {"doubts": ["It's magnetic in r²SCAN+rVV10 (5.4 μB over all atoms) but hardly or not at all in RPBE, so that may be r²SCAN's known excess of magnetism.", "Of the starting surface: It's magnetic in r²SCAN+rVV10 (10.3 μB over all atoms) but hardly or not at all in RPBE, so that may be r²SCAN's known excess of magnetism."]}, "run_times": ["r²SCAN+rVV10 relaxation of the starting surface in our DFT code, with other functionals' single points (60 atoms): 2,460 s on 16 vCPUs (AMD EPYC).", "r²SCAN+rVV10 relaxations of a gas in our DFT code, with other functionals' single points, 7 runs (1 to 4 atoms): 29 to 3,798 s each on 8 vCPUs (AMD EPYC).", "relaxations with the treatment undone, on the learned potential PET-MAD-S (1.6): 22 s on 32 vCPUs (AMD EPYC 9755).", "r²SCAN+rVV10 relaxations of the surfaces that products leave behind, in our DFT code, with other functionals' single points, 2 runs (59 to 64 atoms): 1,596 to 11,023 s each on 32 vCPUs (AMD EPYC, Intel Xeon).", "basin hopping on the learned potentials PET-MAD-XS and PET-MAD-S (1.6), 2 runs (66 atoms): 831 to 1,198 s each on 16 vCPUs (AMD EPYC, Intel Xeon).", "random changes to structures, with no calculation: 9 s on 4 vCPUs (AMD EPYC).", "relaxations with a learned potential, and not DFT, 4 runs (66 atoms): 1 to 21 s each on one shared H100.", "r²SCAN+rVV10 relaxations of a coverage's candidates in our DFT code, with other functionals' single points (66 atoms): 13,660 s on 32 vCPUs (AMD EPYC).", "a look for atoms to remove, on the learned potential PET-MAD-S (1.6): 37 s on 32 vCPUs (AMD EPYC 9755)."]}